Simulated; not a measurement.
{"series": "A molecule breaks one of a surface atom's bonds (the etchant: HCl; the proton's relay: none; the surface: amorphous Si₂N₂O with 1.7 NH₂, 3.4 OH and 3.4 NH per nm²; the site: 2; the bond: to *O (a back bond); the atom's bonds to the solid: 3)", "what_changes": "the atom's end groups", "about": "These values are gathered from the members' own records, and the series may have further members that aren't given here. A pair of members is compared in the methods that have both. The methods disagree on it if two put it in opposite orders, each by more than any stated margin, and it's otherwise too close to tell if one is within that margin. Signs are counted likewise. A percentage is null where the mean size is within the margin. Agreement between methods doesn't show that they're right.", "quantities": [{"quantity": "the adsorption energy, in eV", "methods_and_checks": ["Plane-wave PAW DFT on slabs in VASP 6.6.1, with no zero-point terms. A learned potential proposed the structures, r²SCAN+rVV10 converged them, and any other method is a single point on those. Where 17 saddles from the same search were set against experiments, mostly for small molecules on silicon and metals, r²SCAN+rVV10's energy from the gas was off by 0.38 eV on average (70% of their mean size), and too low in 16. Against seven measured activation energies of eliminations from silanes, halodisilanes and germanes in the gas, r²SCAN+rVV10 with zero-point terms was off by 0.18 eV on average (8%), and missed our mark on the changes between like reactions (0.28 eV off, or about 100% of their mean size). On those molecules ωB97M-V (7%) and CCSD(T) (5%) met our marks. The highest step of one atom's removal didn't predict the measured activation energies of eight whole etches of Si and SiO₂, and missed our mark. Three of those, all by halogens or their atoms, had a stage for which no path to a stable product was found, and the other five were off by 0.8 eV on average (about 80%). These checks, and any counts of repeated searches, are from calculations in our DFT code, another code. The quickest 26 of 28 steps that were searched afresh in both codes had the same sort of outcome, though in one a search found only a part of the path. Their r²SCAN+rVV10 barriers and other energies differed by a mean 0.018 eV (under 2%), and by at most 0.05 eV but for two reaction energies (0.13 and 0.28 eV), whose searches probably found different products. The other 2 weren't compared. RPBE has no dispersion term, so can put a state that dispersion binds, as it does a large adsorbed molecule, far too high. The methods' agreement is therefore also counted without it."], "members": [{"note": "Its own record lists a doubt. Its path starts with one bond already parted, for which no saddle was located. In its adsorbed complex a proton is shared or has passed to a base.", "HSE06-D3(BJ)": -0.84, "rev-vdW-DF2": -0.79, "RPBE": -0.32}, {"note": "Its own record lists a doubt. In its adsorbed complex a proton is shared or has passed to a base.", "r²SCAN+rVV10": -0.72, "HSE06-D3(BJ)": -0.72, "rev-vdW-DF2": -0.7, "RPBE": -0.32}]}, {"quantity": "the reaction energy, in eV", "methods_and_checks": ["Plane-wave PAW DFT on slabs in VASP 6.6.1, with no zero-point terms. A learned potential proposed the structures, r²SCAN+rVV10 converged them, and any other method is a single point on those. Where 17 saddles from the same search were set against experiments, mostly for small molecules on silicon and metals, r²SCAN+rVV10's energy from the gas was off by 0.38 eV on average (70% of their mean size), and too low in 16. Against seven measured activation energies of eliminations from silanes, halodisilanes and germanes in the gas, r²SCAN+rVV10 with zero-point terms was off by 0.18 eV on average (8%), and missed our mark on the changes between like reactions (0.28 eV off, or about 100% of their mean size). On those molecules ωB97M-V (7%) and CCSD(T) (5%) met our marks. The highest step of one atom's removal didn't predict the measured activation energies of eight whole etches of Si and SiO₂, and missed our mark. Three of those, all by halogens or their atoms, had a stage for which no path to a stable product was found, and the other five were off by 0.8 eV on average (about 80%). These checks, and any counts of repeated searches, are from calculations in our DFT code, another code. The quickest 26 of 28 steps that were searched afresh in both codes had the same sort of outcome, though in one a search found only a part of the path. Their r²SCAN+rVV10 barriers and other energies differed by a mean 0.018 eV (under 2%), and by at most 0.05 eV but for two reaction energies (0.13 and 0.28 eV), whose searches probably found different products. The other 2 weren't compared. RPBE has no dispersion term, so can put a state that dispersion binds, as it does a large adsorbed molecule, far too high. The methods' agreement is therefore also counted without it."], "members": [{"note": "Its own record lists a doubt. In its adsorbed complex a proton is shared or has passed to a base.", "r²SCAN+rVV10": 0.13, "HSE06-D3(BJ)": 0.16, "rev-vdW-DF2": 0.15, "RPBE": 0.69}, {"note": "Its own record lists a doubt. In its adsorbed complex a proton is shared or has passed to a base. It's to the lowest product found. The path's own is +0.14 eV in r²SCAN+rVV10. ", "r²SCAN+rVV10": 0.08, "HSE06-D3(BJ)": 0.13, "rev-vdW-DF2": 0.12, "RPBE": 0.57}]}]}